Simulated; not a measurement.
{"material": "amorphous Si₆₉Al₃₁ oxynitride with 65% N", "nominal_atomic_percent": {"Al": 12.96, "N": 37.83, "O": 20.37, "Si": 28.84}, "how_its_cells_were_made": "The learned potential PET-MAD-S 1.6 cooled 6 melts of about 100 atoms (starting temperature 3700 to 4300 K) at 81 to 94 K/ps, with its pressure corrected to DFT's, to 45% of their starting temperature, and then to 300 K in a few ps. VASP, in r²SCAN+rVV10 without spin, then relaxed each glass's atoms and volume at 0 K. Springs kept the hot anions from pairing. So fast a quench leaves more disorder than a real glass has, and the composition may really crystallise or unmix.", "cell": "Number 4 of 6. One cell's values scatter about the glass's.", "atoms_in_the_cell": {"Al": 13, "N": 39, "O": 21, "Si": 30}, "structure": {"method": "A learned potential's quench, last relaxed in r²SCAN+rVV10 by our DFT code.", "cubic_cell_side_angstrom": 10.586, "positions_angstrom": {"Al": [[8.92, 1.37, 4.17], [1.45, 3.64, 6.8], [0.42, 9.98, 7.42], [8.47, 4.18, 7.09], [9.91, 9.69, 10.26], [2.02, 2.77, 3.49], [4.24, 3.49, 7.84], [7.72, 2.66, 1.92], [0.1, 4.49, 1.81], [8.34, 7.1, 3.42], [3.91, 0.35, 3.34], [2.81, 1.1, 6.29], [0.01, 6.03, 6.97]], "N": [[9.43, 9.43, 1.46], [0.11, 4.92, 3.62], [4.63, 5.39, 4.96], [2.79, 5.01, 10.34], [2.8, 4.53, 7.66], [1.55, 3.37, 1.79], [7.62, 1.01, 5.41], [5.61, 3.96, 8.86], [0.74, 10.45, 9.17], [5.8, 7.9, 5.61], [4.43, 5.4, 2.19], [0.68, 6.01, 8.66], [0.07, 2.04, 4.43], [7.44, 5.88, 4.66], [5.24, 0.59, 9.9], [3.68, 9.01, 10.56], [7.44, 5.1, 10.07], [2.68, 2.05, 10.04], [10.23, 4.17, 6.4], [6.99, 3.69, 6.01], [5.04, 6.63, 10.13], [5.22, 8.91, 8.35], [2.49, 1.04, 4.07], [4.57, 2.56, 6.19], [8.54, 0.37, 9.76], [6.66, 9.96, 0.95], [4.32, 3.11, 0.96], [1.42, 10.47, 6.06], [8.23, 2.95, 8.44], [10.13, 5.83, 0.61], [10.26, 7.54, 3.41], [4.14, 0.46, 1.6], [6.5, 3.53, 2.99], [6.37, 0.82, 7.47], [7.73, 8.95, 7.28], [2.19, 3.59, 5.15], [7.42, 8.79, 3.42], [6.17, 6.4, 7.55], [7.01, 2.32, 0.29]], "O": [[1.55, 9.24, 2.07], [10.41, 10.26, 3.78], [8.7, 3.32, 4.11], [9.3, 7.91, 9.45], [8.14, 0.98, 2.59], [8.86, 6.29, 7.36], [3.99, 3.13, 3.56], [2.4, 6.56, 3.68], [9.36, 0.6, 7.37], [5.15, 10.18, 4.21], [4.76, 7.77, 3.29], [2.82, 7.06, 1.26], [8.95, 3.88, 1.48], [7.82, 6.33, 1.93], [1.73, 2.03, 7.53], [10.32, 8.41, 7.17], [0.93, 6.56, 5.68], [0.01, 2.35, 9.34], [3.67, 0.42, 7.65], [3.0, 7.17, 8.58], [0.92, 8.14, 10.46]], "Si": [[7.09, 3.45, 9.61], [10.28, 3.7, 4.7], [3.86, 3.81, 5.12], [6.04, 5.63, 9.14], [4.11, 1.59, 0.31], [7.03, 0.69, 10.44], [0.8, 6.43, 4.1], [6.36, 2.06, 6.19], [8.49, 5.41, 0.82], [2.24, 8.47, 0.81], [9.22, 1.62, 8.8], [2.63, 3.49, 0.51], [2.34, 5.66, 8.79], [7.29, 4.2, 4.37], [7.81, 0.08, 6.85], [0.96, 0.54, 4.63], [4.96, 9.94, 0.64], [3.88, 5.97, 0.69], [6.05, 6.17, 5.7], [3.99, 6.35, 3.57], [5.07, 0.04, 8.25], [4.22, 7.92, 9.32], [10.58, 9.02, 2.67], [7.9, 9.83, 2.15], [8.95, 7.89, 7.79], [1.37, 1.44, 9.09], [4.95, 3.8, 2.38], [6.2, 8.12, 7.22], [0.01, 6.83, 9.97], [5.85, 8.72, 4.12]]}}, "density": {"method": "The volume that VASP's r²SCAN+rVV10 gave after the learned potential's quench.", "known_error": "It was 4% from the measured density (root mean square) in 45 oxide glasses and dense films.", "g_per_cm3": 2.91}, "thermal_conductivity": {"method": "Calculated by the harmonic theory of Allen and Feldman, in r²SCAN+rVV10 without spin, by our plane-wave PAW DFT code. That relaxed the cell's atoms again at its volume, to 0.003 eV/Å, and found its force constants by perturbation theory, at 500 eV and Γ. They were interpolated to 4×4×4 wavevectors, with the long-ranged forces of the Born charges. A mode's diffusivity sums its couplings to the others by the heat flux, and we gave that sum's delta function a Gaussian's standard deviation of 1.7 meV, which is four spacings of the lower half of the modes. The modes have Bose–Einstein statistics, and the structure is frozen at every temperature. Anharmonicity, the long free paths of sound waves, any electrons' heat and a film's interfaces are left out.", "known_error": "It usually reads low, and it failed its check on films. For about 55 bulk oxide glasses at room temperature, it gave a median 0.8 of the measured value, and 0.65 to 1.1 for eight in ten. About a quarter of those were measured as diffusivities, which we multiplied by our own heat capacities. For 19 oxide and nitride films the median was 0.8 too, but that range was 0.5 to 1.6, and it predicted the changes between one laboratory's films no better than assuming none. In–Zn and In–Ga–Zn oxides read 0.45 to 0.75, and no oxide of Hf or Zr could be checked. Other temperatures are nearly unchecked, and the cold values can be much lower still, as Si₃N₄'s was at 100 K.", "at_300_k_w_per_m_k": 1.32, "along_x_y_and_z_at_300_k_w_per_m_k": [1.35, 1.3, 1.3], "by_temperature_w_per_m_k": {"100 K": 0.501, "150 K": 0.797, "200 K": 1.02, "250 K": 1.19, "300 K": 1.32, "400 K": 1.49, "500 K": 1.59, "600 K": 1.65}}, "dielectric_response": {"method": "Perturbation theory in r²SCAN+rVV10 by our DFT code, on a shifted 2×2×2 mesh, with the ions' part from the harmonic modes at Γ. One soft mode can dominate that part in a cell.", "known_error": "These weren't themselves checked against measurements. In 356 oxide cells both constants were a median 2% above those of a method in VASP, whose static constant erred by about 25% against measured oxides. That one was 1.6 to 1.8 times too high for five of nine films with much La or Zr, and only 0.4 to 0.6 of the four highest measured constants, those of Nb₂O₅, SrTa₂O₆, LaLuO₃ and a bismuth borate.", "electronic_dielectric_constant": 3.51, "static_dielectric_constant": 8.29, "mean_born_charges_e": {"Al": 2.79, "N": -2.32, "O": -2.0, "Si": 3.22}}, "run_times": ["r²SCAN+rVV10 relaxation, perturbation theory with a field and Allen–Feldman sums in our DFT code (103 atoms): 338 s on 16 vCPUs (AMD EPYC)."]}